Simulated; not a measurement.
{"formula": "Y3BiS6", "space_group": "P2_1/m", "property": "spin–orbit splittings at the band edges", "method": {"name": "r²SCAN with spin–orbit coupling", "program": "dft", "known_error": "In our tests on 11 semiconductors with no atom heavier than tellurium, r²SCAN's split-off energies were typically 5% under the measured ones (in Carrier and Wei, arXiv:cond-mat/0403409), while its gaps are usually too narrow, and its spin splittings have had only one test against measurement (Sakano et al., arXiv:1205.3005)."}, "notes": ["The bands, and so the gap, were made self-consistent with spin–orbit coupling, with no atom moved.", "The crystal has an inversion, which with time reversal keeps every level twofold, so no band's spins are split.", "Coordinates of k are in the reciprocal axes of the conventional cell.", "The remaining notes are on the crystal's structure and ground state.", "Without spin–orbit coupling, the gap in r²SCAN of a compound of Pb, Bi or Po can be far wider than the real one, as it is in PbTe and Bi₂Te₃.", "With spin–orbit coupling a gap in r²SCAN is usually too narrow, so it needn't be nearer the real one than the gap without."], "structure": {"cell": {"a": 11.159, "b": 4.013, "c": 11.349, "beta": 108.99}, "sites": [["Y", "2e", 0.0684, 0.25, 0.1665], ["Y", "2e", 0.3387, 0.25, 0.9179], ["Y", "2e", 0.8288, 0.25, 0.5026], ["Bi", "2e", 0.472, 0.25, 0.3146], ["S", "2e", 0.0188, 0.25, 0.3855], ["S", "2e", 0.1027, 0.25, 0.9366], ["S", "2e", 0.3868, 0.25, 0.5341], ["S", "2e", 0.581, 0.25, 0.9098], ["S", "2e", 0.6949, 0.25, 0.2535], ["S", "2e", 0.7668, 0.25, 0.7218]], "relaxed_in": "r²SCAN", "starting_structure": "a calculated one from the Alexandria database"}, "values": {"r²SCAN_gap_without_the_coupling_eV": 2.2, "r²SCAN_gap_with_the_coupling_eV": 1.63, "valence_top_at": "near k = (0.25, 0, −0.04)", "conduction_bottom_at": "zone-boundary point k = (0, 0, 0.5)", "valence_spin_splitting_meV": 0, "valence_spin_splitting_coefficient_α_eV_Å": 0, "conduction_spin_splitting_meV": 0, "conduction_spin_splitting_coefficient_α_eV_Å": 0}, "ground_state": {"method": "r²SCAN", "program": "dft", "energy_above_hull_meV_per_atom": 24, "magnetic_order": "none"}, "notes_on_the_results": {"notes": ["Without the coupling, neither edge is a threefold level that lies clear of the other bands, so no split-off energy is given."]}, "run_times": {"this_property": ["r²SCAN+SOC single point with band energies (20 atoms, 20 k-points, with a search for the band edges over many further k-points): 59 s on 16 vCPUs (AMD EPYC)."]}}